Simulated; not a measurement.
{"formula": "Ag2BeSiSe4", "space_group": "I-4", "property": "point defect", "of": {"defect": "Se vacancy"}, "method": {"name": "r²SCAN supercell at one k-point, searched from several starting structures in PBEsol, corrected for its size, and set against HSE06's band edges", "program": "VASP 6.6.1, with our DFT code for the band edges and the permittivity, and pydefect 0.10.1 for the correction", "known_error": "Seven anion vacancies' levels were 0.6 eV from measured ones on average; formation energies were 0.5 eV off for Schottky and Frenkel pairs, nearly all in halides, and a like calculation of neutral oxygen vacancies was 0.8 eV off."}, "notes": ["Charges from +2 to −2 were calculated, in a supercell of 48 atoms whose images lie 10.7 Å apart. There, at one mean-value k-point, away from Γ, VASP relaxed 15 defect structures with PBEsol, and then, with r²SCAN, the best at each charge that the defect held. A relaxation stops, often at its first step in the second functional, once it is predicted to gain under 4 meV more in the first or 8 meV in the second, and that gain is counted. One that runs out of steps may have up to 50 meV left. The size correction (after Kumagai and Oba) uses a static permittivity of 8.9 to 9.6 by axis.", "The remaining notes are on the crystal's structure and ground state.", "r²SCAN puts Cu's and Ag's filled d levels too high, so such a compound's gap is typically 0.6 to 1.1 eV too narrow, and can close."], "caution": "Some of these results are doubtful; see the notes after them.", "structure": {"cell": {"a": 5.907, "c": 10.243}, "sites": [["Ag", "2a", 0, 0, 0], ["Ag", "2c", 0, 0.5, 0.25], ["Be", "2b", 0, 0, 0.5], ["Si", "2d", 0, 0.5, 0.75], ["Se", "8g", 0.1946, 0.2484, 0.6219]], "relaxed_in": "r²SCAN", "starting_structure": "a calculated one from the Alexandria database"}, "values": {"host_band_gap_eV": 2.44, "stable_charges": [2, 0, -1, -2], "transition_levels": [{"charges": "+2/0", "above_valence_band_eV": 0.55, "below_conduction_band_eV": 1.89}, {"charges": "0/-1", "above_valence_band_eV": 2.02, "below_conduction_band_eV": 0.42}, {"charges": "-1/-2", "above_valence_band_eV": 2.29, "below_conduction_band_eV": 0.15}], "formation_energy_with_fermi_level_at_valence_band_top_eV": {"+2": 0.72, "+1": 1.61, "0": 1.82, "-1": 3.85, "-2": 6.13}, "formation_energy_with_fermi_level_in_mid_gap_eV": 1.82, "growth_for_these_energies": {"favours_the_defect": "most", "chemical_potentials_from_elements_at_0_K_eV": {"Se": -0.54}, "in_equilibrium_with": ["the phases into which the crystal would decompose, in its place", "elemental Ag", "solid Ag₈SiSe₆ from Alexandria", "solid SiSe₂ (structure by analogy)"]}, "opposite_growth": {"chemical_potentials_from_elements_at_0_K_eV": {"Se": 0.0}, "in_equilibrium_with": ["the phases into which the crystal would decompose, in its place", "elemental Se"], "adds_to_formation_energy_eV": 0.54}, "unpaired_electrons": {"+2": 0, "0": 0, "-1": 1, "-2": 0}, "capture_of_a_carrier": {"charge_before": 2, "captures": "electron", "zero_phonon_line_eV": 1.55, "relaxation_energy_eV": 0.5, "mean_phonon_energy_meV": 27, "huang_rhys_factor": 18.4, "classical_barrier_to_nonradiative_capture_eV": 0.55, "emission_peak_if_radiative_eV": 1.05, "emission_width_at_300_K_eV": 0.39}}, "ground_state": {"method": "r²SCAN", "program": "our DFT code", "energy_above_hull_meV_per_atom": 17, "magnetic_order": "none"}, "notes_on_the_results": {"notes": ["Aligned by the mean electrostatic potential, HSE06's valence-band top lies 0.39 eV below r²SCAN's, and its conduction-band bottom 0.17 eV above r²SCAN's, whose gap is 1.87 eV with the supercell's settings. Unless it is said below, a deep level stays put while those edges move, so its depth changes by that edge's shift.", "The level (+2/0) takes more than one electron at once (negative U), and there the charge +1 lies 0.34 eV higher.", "At a charge of +2, its nearest Be (at first 2.24 Å away) moves about 0.75 Å outwards, its nearest Si (at first 2.29 Å away) moves about 0.95 Å outwards, and its 2 nearest Ag (at first 2.66 Å away) move about 0.7 Å outwards. At a charge of 0, one Ag atom nearby moves 2.2 Å towards the site, and then has 1 Si at 2.55 Å, 1 Be at 2.67 Å, 2 Ag at 2.74 to 3.09 Å and 2 Se at 2.88 Å, while one other Ag atom moves 1.1 Å towards the site. At a charge of −1, with one unpaired electron and 65% of the atoms' spin on one Be, one Si, two Ag and one Se, one Ag atom nearby moves 1.9 Å towards the site, and then has 1 Si at 2.54 Å, 1 Be at 2.60 Å, 2 Ag at 2.66 to 3.01 Å and 1 Se at 2.76 Å, while one other Ag atom moves 1.7 Å towards the site. At a charge of −2, one Ag atom nearby moves 1.9 Å towards the site, and then has 1 Be at 2.45 Å, 1 Si at 2.46 Å, 2 Ag at 2.65 to 3.16 Å and 1 Se at 2.92 Å, while one other Ag atom moves 1.6 Å towards the site.", "These energies put the crystal 17 meV per atom above its competing phases of other formulas, which is within the functional's error, so it is taken as level with them, which narrows the chemical potentials' range or fixes them.", "At a charge of +2 the defect can capture an electron from the conduction-band bottom, which frees 1.55 eV. The atoms then move, by 6.3 amu^½ Å in mass-weighted distance, and give 0.50 eV to phonons, so the emission peaks at 1.05 eV. Of that relaxation, 0.06 eV is the correction for the cell's size, mostly for the ions' polarisation beyond it. The motion and its forces are only those within the cell. By the forces that set off that motion, the phonons' mean energy is 27 meV, and so the Huang–Rhys factor is 18. That makes the band 0.27 eV wide at half its height in the cold, and 0.39 eV at 300 K. The two states' parabolas cross 0.55 eV up, which is the classical barrier to capture without light. Any error in HSE06's gap passes into these energies. This capture is at the level (+2/+1), 0.89 eV above the valence-band top and 1.55 eV below the conduction-band bottom. That isn't among the levels above, since the state at a charge of +1 misses being stable by 0.34 eV where it comes nearest. In that state, with one unpaired electron and 59% of the atoms' spin on one Si, one Se and one Ag, one Si atom nearby moves 1.2 Å away from the site, and then has 3 Se at 2.30 Å and 1 Ag at 2.52 Å. Stiff modes rule the phonons' mean energy, so the Huang–Rhys factor is a lower bound. In our tests in GaN, this method's emission peaks were 0.15 to 0.9 eV too low.", "That near the conduction-band bottom, and at so high a charge, (−1/−2) may not lie in the gap at all, given the error of the correction for the cell's size.", "The level (−1/−2) lies inside r²SCAN's own conduction band, and would leave the gap if it moved with that edge to HSE06's. Only the nearest neighbours are listed, so longer bonds may be left out. HSE06 often makes so wide a gap too narrow, by a few tenths of an eV or, in the widest, by over 2 eV, so levels may lie further from one edge or both than is given, and one just inside the true gap may be missed. The edges' error also passes into the formation energies of charged states, and of those with a shallow or localised carrier."]}, "run_times": {"this_property": ["Our DFT code, r²SCAN single point (8 atoms, 4×4×4 k-mesh): 11 s on 4 vCPUs (AMD EPYC).", "Our DFT code, HSE06 single point with band energies (8 atoms, 4×4×4 k-mesh, bands at 2 k-points): 35 s on 16 vCPUs (AMD EPYC).", "Our DFT code, r²SCAN single point with band energies (8 atoms, 5×5×5 k-mesh, bands at 4 k-points): 9 s on 4 vCPUs (AMD EPYC).", "Our DFT code, r²SCAN DFPT Γ-point phonons, permittivity and Born charges with their ground state (8 atoms, 5×5×5 k-mesh, further k-points of its own for the field's response): 58 s on 16 vCPUs (AMD EPYC).", "pydefect, finite-size charge corrections, 17 runs: 2 to 3 s each on 4 vCPUs, summing to 36 s.", "Its runs, timed or not, include those on the perfect crystal, and any on an element, but not those behind its hull of competing phases."]}}